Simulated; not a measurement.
{"formula": "NbFe2", "space_group": "P6_3/mmc", "property": "relaxed structure and ground state", "method": {"name": "PBE0", "program": "dft", "in_general": "The crystal is relaxed with density functional theory in a plane-wave PAW code, using PBE0, a hybrid functional with a quarter of exact exchange, with spin. DFT starts from a learned potential's guess (PET-MAD or PET-OMat) where that lies near the starting structure, and from the starting structure too where the guess goes far. A few collinear magnetic orders are tried wherever a moment survives, and the relaxation keeps the starting symmetry unless such an order lowers it. All this is at 0 K, for perfectly ordered crystals, without zero-point energy, spin–orbit coupling, a Hubbard U or long-range dispersion forces. Here r²SCAN relaxes each crystal first and searches its magnetic orders. PBE0 then relaxes it again on a coarser k-mesh, and its energy is corrected to the usual mesh by the change that r²SCAN shows between the two. In HSE06, where we tested it, that leaves an error of about 2 meV per atom in an insulator, and up to 20 in a metal. Where both functionals give a crystal no moments and a gap of over 0.15 eV, and r²SCAN shows that the coarser mesh displaces its structure, that is corrected in the same way.", "caveats": ["In a magnetic alloy or element, PBE0 has several states of the d orbitals, and one of lower symmetry may lie below this one. In our tests in HSE06 one did in four of eight such metals, by 0.04 to 0.21 eV per atom. Opposed spins can themselves lower the symmetry and reach such a state, so the difference between the two orders may be off by as much."]}, "notes": ["In a magnetic alloy or element, PBE0 has several states of the d orbitals, and one of lower symmetry may lie below this one. In our tests in HSE06 one did in four of eight such metals, by 0.04 to 0.21 eV per atom. Opposed spins can themselves lower the symmetry and reach such a state, so the difference between the two orders may be off by as much.", "PBE0 began from r²SCAN's result, and ran on a coarser k-mesh. Its energy is corrected to the usual mesh by the change that r²SCAN shows between the two, which in a metal leaves it uncertain by 5 to 20 meV per atom."], "values": {"volume_Å3_per_atom": 14.31, "density_g_per_cm3": 7.91, "formation_energy_eV_per_atom": 0.023, "band_gap_eV": 0.0, "magnetic_order": "ferrimagnetic", "net_spin_moment_μB_per_formula_unit": 4.78, "largest_atomic_spin_moment_μB": 3.09}, "structure": {"cell": {"a": 4.961, "c": 8.056}, "sites": [["Nb", "4f", "1/3", "2/3", 0.0554], ["Fe", "2a", 0, 0, 0], ["Fe", "6h", 0.8322, 0.6644, 0.25]], "relaxed_in": "PBE0", "starting_structure": "a calculated one from the Materials Project", "before_relaxation": {"space_group": "P6_3/mmc", "cell": {"a": 4.777, "c": 8.078}, "sites": [["Nb", "4f", "1/3", "2/3", 0.0669], ["Fe", "2a", 0, 0, 0], ["Fe", "6h", 0.8297, 0.6594, 0.25]]}}, "notes_on_the_results": {"notes": ["Relaxed NbFe₂: space group P6_3/mmc, 12 atoms in the primitive cell, 14.31 Å³ per atom, 7.91 g/cm³", "Neighbours: Nb has 12 Fe (3 at 2.84, 3 at 2.90 and 6 at 2.93 Å) and 4 Nb (3 at 3.00 and 1 at 3.14 Å). Fe1 has 6 Fe at 2.48 Å and 6 Nb at 2.90 Å [icosahedron]. Fe2 has 6 Fe (2 at 2.46, 2 at 2.48 and 2 at 2.50 Å) and 6 Nb (2 at 2.84 and 4 at 2.93 Å) [icosahedron].", "Formation energy: 0.023 eV per atom, from bcc Nb (space group Im-3m) and ferromagnetic bcc Fe (space group Im-3m).", "Magnetism: ferrimagnetic, with a net moment of 4.78 μB per formula unit (μ₀M = 1.299 T). The moments within atomic spheres, whose radii are about 0.4 of each atom's shortest bond and so grow with it, are Nb −0.70, Fe1 3.06, Fe2 3.09 μB. r²SCAN searched the magnetic orders from ten collinear starts, and its best whose large Fe spins aren't parallel was then relaxed in PBE0 too. In PBE0 that lies 43 meV per Fe above the ferrimagnet that is given here, give or take 30 on these k-meshes. In r²SCAN itself, the best order with opposed spins lies 25 meV per Fe above parallel spins.", "r²SCAN had relaxed the crystal to 13.72 Å³ per atom.", "Band gap (PBE0): none, so it is a metal."]}, "run_times": {"this_calculation": ["r²SCAN single point, 8 runs (12 atoms): from 7 s (245 k-points, light settings) to 30 s (245 k-points, spin-polarised, light settings) on 4 vCPUs, summing to 2.0 min.", "r²SCAN single point, 10 runs (spin-polarised): from 10 s (24 atoms, 160 k-points, light settings) to 37 s (24 atoms, 350 k-points) on 16 vCPUs, summing to 3.8 min.", "r²SCAN relaxation, 3 runs (spin-polarised): from 15 s (12 atoms, 320 k-points, 6 steps) to 74 s (24 atoms, 128 k-points, 7 steps) on 16 vCPUs, summing to 2.0 min.", "PBE0 single point, 2 runs (12 atoms, 108 k-points, spin-polarised): 3.4 to 4.8 min each on 16 vCPUs (AMD EPYC).", "PBE0 single point, 2 runs (24 atoms, 54 k-points, spin-polarised): 23 to 28 min each on 32 vCPUs (AMD EPYC).", "PBE0 relaxation (12 atoms, 108 k-points, spin-polarised, 5 steps): 26 min on 16 vCPUs (Intel Xeon).", "PBE0 relaxation (24 atoms, 54 k-points, spin-polarised, 6 steps): 64 min on 32 vCPUs (AMD EPYC).", "Together these used 73 vCPU-hours."]}}